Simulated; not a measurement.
{"formula": "MnTiS4", "space_group": "P2/m", "property": "magnetocrystalline anisotropy and orbital moments", "method": {"name": "r²SCAN with spin–orbit coupling, in the projected form, by second variation", "program": "dft", "known_error": "On insulators with first-row d³ or high-spin d⁵ ions in our tests, it missed the measured anisotropy by up to 0.35 meV per magnetic atom. On eight of those in the DFT code, second variation missed by up to 0.13 meV, which was half of that crystal's measured value, and gave the wrong sign for one with a tiny anisotropy. r²SCAN has no unique form for spins that can tilt. On 60 random magnets with small cells, in the DFT code but with older PAW data and coarser k-meshes, the spin–orbit part in its multicollinear form, which we trust less, differed from the projected form's by a median of 21%, and had the other sign for 6. In the projected form, second variation came within 10% of self-consistent runs for 56 of the 58 of those that had both."}, "notes": ["The anisotropy is for 0 K, and includes the dipolar energy. We haven't tested the orbital moments against measurements.", "An element's sites are numbered as they come in the structure.", "The remaining notes are on the crystal's structure and ground state.", "r²SCAN+rVV10 can choose the wrong magnetic order, or give one to a crystal that really has none."], "caution": "Some of these results are doubtful; see the notes after them.", "values": {"anisotropy_constant_MJ_per_m3": 0.022, "anisotropy_energy_meV_per_magnetic_atom": 0.015, "easy_axis": "b", "hard_axis": "[−0.11 0 1]", "direction_is_clear_of_the_known_error": false, "orbital_moments_μB": {"spins along b": {"Mn": 0.004}, "spins along [1 0 0.12]": {"Mn": 0.003}}}, "structure": {"cell": {"a": 5.798, "b": 3.379, "c": 5.728, "beta": 90.51}, "sites": [["Mn", "1a", 0, 0, 0], ["Ti", "1e", 0.5, 0.5, 0], ["S", "2m", 0.3246, 0, 0.7556], ["S", "2n", 0.1581, 0.5, 0.2361]], "relaxed_in": "r²SCAN+rVV10", "starting_structure": "a calculated one from the Alexandria database"}, "ground_state": {"method": "r²SCAN+rVV10", "program": "dft", "energy_above_hull_meV_per_atom": 26, "magnetic_order": "antiferromagnetic"}, "notes_on_the_results": {"notes": ["In the calculated order, spins are parallel out to 3.38 Å, and opposed in all of the Mn–Mn pairs at 5.73 Å and in all at 5.80 Å. The real crystal's pattern can be another.", "Spin–orbit coupling is added to the collinear state by second variation. In r²SCAN the spin moments within atomic spheres are Mn ±2.91, S2 ±0.05 μB. Without spin–orbit coupling, and on a rough k-mesh, the gap is about 0.3 eV.", "The easiest direction comes out as b. Spins along [1 0 0.12] cost 0.0155 meV per magnetic atom more, and along [−0.11 0 1], the hardest, 0.0609. The barrier between the first two is K = 0.0221 MJ/m³, to within about 0.0008 from the k-points and their smearing. K is less than semilocal functionals usually miss by in an insulator, so which direction is easier isn't settled.", "In meV per magnetic atom, the energy along [1 0 0.12] less that along b is made of −0.027 from spin–orbit coupling in second variation and +0.042 from the dipolar fields between the atoms (without a sample's shape). Half the change in each element's spin–orbit energy is Mn −0.026, Ti −0.001, S +0.000. That splits what two elements cause together equally between them, and would add up to the first part if second order were exact.", "Orbital moments are means over a site's atoms, projected on orthogonalised (Löwdin) atomic orbitals, in second variation, and positive where parallel to the atom's spin.", "The dipolar part is summed over the spin density of the run without spin–orbit coupling. It leaves out each atom's field on itself, taking an atom to be all the points that lie nearest to it. With touching spheres as the atoms, it would be +0.041 meV per magnetic atom, in place of +0.042.", "In its projected form, r²SCAN sees the spin density only along the direction that is being tested, so a tilt of the spins away from that direction has no exchange field.", "The finest k-mesh has 576 points, with a smearing of 0.05 eV. The directions are compared by their free energies at that smearing. The PAW data and the cutoff, of 528 eV, are the defaults of the DFT code.", "The remaining notes are on the crystal's structure and ground state.", "Calculated moments can open a gap as narrow as this crystal's in one that is really a metal, as r²SCAN's do in TaSe₂, though a real gap may also be wider."]}, "run_times": {"this_property": ["r²SCAN single point (12 atoms, 72 k-points, spin-polarised): 16 s on 4 vCPUs (Intel Xeon).", "NumPy and SciPy, dipolar sum over the spin density: 9 s on 4 vCPUs (Intel Xeon).", "r²SCAN single point with force-theorem magnetic anisotropy, continued from the converged state (12 atoms, 72 k-points, 576-point k-mesh for the non-self-consistent bands, spin-polarised): 2.4 min on 4 vCPUs (Intel Xeon).", "Together these used 11 vCPU-minutes."]}}